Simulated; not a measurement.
{"formula": "Hf2O(PO4)2", "space_group": "Cmce", "property": "phonon spectrum", "method": {"name": "harmonic phonons by finite displacements in r²SCAN", "program": "The DFT code for the forces and phonopy 4.13 for the interpolation, with our own scripts for the force constants and sums", "known_error": "In our tests of r²SCAN on insulators without moments, the highest optical frequency at Γ, without any longitudinal shift, was typically 1.3% from the measured one (91 crystals) and the entropy at 298 K 1.2% (62), with nine in ten within about 6 and 4%, but one soft polar mode was 30% too low."}, "notes": ["The force constants are from frozen waves at 6 distinct wavevectors, on a superlattice that is at least 10 Å across.", "The LO–TO splitting is from Born charges and ε∞ found by perturbation theory with r²SCAN.", "The sums over the modes are given whether or not the crystal survives to each temperature, and leave out anharmonicity and thermal expansion.", "An instability between the calculated wavevectors could be missed, as could a weak one to a uniform strain.", "The Debye temperature is that of a Debye spectrum with the same mean frequency, and can lie far from the usual one, which rests on the sound waves.", "The dispersion's lines are in the reciprocal axes of the conventional cell, and run from Γ up to the wave that doubles the primitive cell. A point with * is interpolated, which is least sure for the lowest branches, and can make a real mode imaginary. At ζ = 0 the longitudinal modes have their shift for that direction.", "Wavevectors q are in the reciprocal axes of the conventional cell. After ≡ comes the shortest equivalent one.", "The values leave out spin–orbit coupling.", "The remaining notes are on the crystal's structure and ground state.", "The gap in r²SCAN is typically 20 to 30% too narrow, by our tests."], "structure": {"cell": {"a": 6.61, "b": 8.661, "c": 11.864}, "sites": [["Hf", "8f", 0, 0.2059, 0.0621], ["P", "8f", 0, 0.1066, 0.3527], ["O", "4a", 0, 0, 0], ["O", "8f", 0, 0.0639, 0.6229], ["O", "8f", 0, 0.1383, 0.228], ["O", "16g", 0.1761, 0.1913, 0.415]], "relaxed_in": "r²SCAN", "starting_structure": "a calculated one from the Materials Cloud three-dimensional crystals database, as copied in the data set Massive Atomic Diversity"}, "values": {"has_imaginary_modes": false, "highest_frequency_cm-1": 1302, "optical_frequencies_at_gamma_cm-1": [52, 66, 70, 87, 125, 125, 132, 140, 155, 160, 163, 164, 173, 179, 180, 182, 185, 198, 201, 213, 217, 225, 226, 235, 243, 245, 253, 255, 258, 260, 298, 315, 315, 337, 344, 351, 352, 356, 384, 391, 415, 456, 457, 461, 467, 525, 549, 550, 555, 563, 569, 570, 579, 650, 651, 656, 664, 790, 829, 906, 909, 967, 970, 1003, 1014, 1041, 1048, 1111, 1112, 1112, 1123, 1133, 1135, 1181, 1301], "frequencies_at_zone_boundary_cm-1": {"q = (0, 0, 1/2)": [43, 43, 44, 44, 72, 72, 100, 100, 129, 129, 141, 141, 160, 160, 163, 163, 174, 174, 186, 186, 213, 213, 216, 216, 228, 228, 234, 234, 239, 239, 264, 264, 304, 304, 329, 329, 352, 352, 352, 352, 367, 367, 407, 407, 457, 457, 465, 465, 532, 532, 555, 555, 571, 571, 571, 571, 656, 656, 660, 660, 832, 832, 908, 908, 968, 968, 1010, 1010, 1045, 1045, 1112, 1112, 1125, 1125, 1133, 1133, 1301, 1301], "q = (1, 0, 0) ≡ (0, 1, 0)": [54, 72, 90, 90, 99, 119, 120, 124, 126, 143, 147, 150, 151, 171, 182, 186, 187, 191, 197, 203, 211, 212, 221, 221, 226, 228, 243, 253, 258, 260, 262, 273, 274, 289, 296, 304, 321, 325, 333, 351, 353, 369, 375, 395, 451, 469, 474, 476, 520, 549, 554, 557, 560, 574, 584, 586, 643, 665, 667, 676, 785, 794, 907, 911, 970, 975, 1015, 1017, 1043, 1047, 1109, 1118, 1123, 1126, 1153, 1193, 1228, 1239], "q = (1, 0, 1/2) ≡ (0, 1, 1/2)": [71, 71, 94, 94, 105, 105, 130, 130, 130, 130, 139, 139, 165, 165, 174, 174, 184, 184, 211, 211, 216, 216, 218, 218, 226, 226, 251, 251, 259, 259, 265, 265, 283, 283, 302, 302, 323, 323, 343, 343, 357, 357, 389, 389, 459, 459, 476, 476, 531, 531, 554, 554, 578, 578, 580, 580, 652, 652, 673, 673, 790, 790, 909, 909, 973, 973, 1016, 1016, 1045, 1045, 1110, 1110, 1129, 1129, 1170, 1170, 1236, 1236], "q = (1/2, 1/2, 1/2)": [79, 79, 100, 100, 114, 114, 123, 123, 132, 132, 157, 157, 166, 166, 178, 178, 188, 188, 188, 188, 202, 202, 221, 221, 221, 221, 244, 244, 262, 262, 281, 281, 292, 292, 311, 311, 331, 331, 344, 344, 364, 364, 391, 391, 467, 467, 472, 472, 546, 546, 551, 551, 566, 566, 572, 572, 655, 655, 664, 664, 795, 795, 962, 962, 980, 980, 1022, 1022, 1027, 1027, 1112, 1112, 1120, 1120, 1190, 1190, 1206, 1206], "q = (1/2, 1/2, 0)": [89, 89, 96, 96, 115, 115, 124, 124, 129, 129, 149, 149, 163, 163, 174, 174, 189, 189, 197, 197, 204, 204, 220, 220, 228, 228, 242, 242, 261, 261, 278, 278, 292, 292, 312, 312, 330, 330, 344, 344, 366, 366, 390, 390, 466, 466, 472, 472, 545, 545, 555, 555, 564, 564, 574, 574, 654, 654, 666, 666, 795, 795, 957, 957, 988, 988, 1019, 1019, 1029, 1029, 1112, 1112, 1123, 1123, 1180, 1180, 1212, 1212]}, "dispersion_cm-1": {"(ζ, 0, 0)": {"ζ = 0": [0, 0, 0, 52, 66, 70, 87, 125, 125, 132, 140, 155, 160, 163, 164, 173, 179, 180, 182, 185, 198, 213, 217, 225, 226, 235, 243, 245, 253, 255, 258, 260, 290, 298, 315, 315, 337, 344, 351, 356, 374, 384, 392, 415, 456, 457, 461, 467, 538, 549, 550, 555, 563, 569, 570, 579, 650, 651, 656, 664, 790, 829, 909, 967, 969, 1003, 1014, 1041, 1045, 1048, 1111, 1112, 1113, 1123, 1133, 1135, 1181, 1301], "ζ = 1/2*": [76, 92, 101, 107, 109, 122, 125, 129, 134, 143, 145, 154, 167, 167, 172, 181, 182, 186, 190, 195, 205, 208, 214, 217, 235, 238, 244, 250, 256, 266, 278, 278, 287, 288, 307, 318, 325, 331, 344, 346, 359, 362, 389, 390, 457, 467, 468, 473, 541, 544, 549, 556, 562, 570, 579, 583, 649, 663, 666, 668, 783, 790, 956, 963, 964, 1018, 1020, 1025, 1033, 1035, 1111, 1115, 1116, 1124, 1140, 1182, 1206, 1225], "ζ = 1": [54, 72, 90, 90, 99, 119, 120, 124, 126, 143, 147, 150, 151, 171, 182, 186, 187, 191, 197, 203, 211, 212, 221, 221, 226, 228, 243, 253, 258, 260, 262, 273, 274, 289, 296, 304, 321, 325, 333, 351, 353, 369, 375, 395, 451, 469, 474, 476, 520, 549, 554, 557, 560, 574, 584, 586, 643, 665, 667, 676, 785, 794, 907, 911, 970, 975, 1015, 1017, 1043, 1047, 1109, 1118, 1123, 1126, 1153, 1193, 1228, 1239]}, "(0, ζ, 0)": {"ζ = 0": [0, 0, 0, 52, 66, 70, 87, 125, 125, 132, 140, 155, 160, 163, 164, 173, 179, 182, 183, 185, 198, 201, 213, 217, 225, 226, 243, 245, 250, 255, 258, 260, 297, 315, 315, 318, 337, 344, 351, 352, 356, 384, 391, 415, 456, 461, 463, 467, 525, 549, 550, 555, 564, 569, 570, 579, 650, 651, 664, 686, 790, 886, 906, 909, 967, 969, 1003, 1029, 1041, 1048, 1111, 1112, 1113, 1133, 1134, 1181, 1245, 1301], "ζ = 1/2*": [40, 50, 78, 96, 99, 106, 112, 125, 130, 131, 139, 151, 154, 157, 157, 178, 182, 186, 190, 193, 200, 203, 213, 223, 230, 231, 236, 238, 240, 250, 255, 275, 298, 305, 312, 316, 320, 338, 341, 350, 356, 376, 385, 407, 457, 467, 471, 473, 523, 549, 551, 553, 555, 568, 583, 584, 643, 656, 666, 677, 798, 831, 907, 910, 968, 972, 1010, 1018, 1043, 1050, 1111, 1113, 1122, 1124, 1167, 1178, 1242, 1263], "ζ = 1": [54, 72, 90, 90, 99, 119, 120, 124, 126, 143, 147, 150, 151, 171, 182, 186, 187, 191, 197, 203, 211, 212, 221, 221, 226, 228, 243, 253, 258, 260, 262, 273, 274, 289, 296, 304, 321, 325, 333, 351, 353, 369, 375, 395, 451, 469, 474, 476, 520, 549, 554, 557, 560, 574, 584, 586, 643, 665, 667, 676, 785, 794, 907, 911, 970, 975, 1015, 1017, 1043, 1047, 1109, 1118, 1123, 1126, 1153, 1193, 1228, 1239]}, "(0, 0, ζ)": {"ζ = 0": [0, 0, 0, 52, 66, 70, 87, 125, 125, 132, 140, 155, 160, 163, 164, 174, 179, 180, 182, 185, 198, 201, 217, 219, 225, 226, 235, 243, 245, 253, 255, 258, 298, 315, 315, 337, 344, 351, 352, 356, 362, 384, 391, 415, 457, 458, 461, 467, 525, 550, 551, 555, 563, 569, 570, 579, 650, 656, 660, 664, 829, 835, 906, 909, 967, 969, 1007, 1014, 1041, 1048, 1111, 1113, 1123, 1125, 1133, 1135, 1301, 1302], "ζ = 1/4*": [23, 23, 52, 53, 60, 70, 80, 127, 132, 133, 133, 145, 156, 161, 168, 168, 175, 178, 181, 194, 198, 207, 216, 222, 225, 228, 234, 238, 241, 248, 259, 263, 299, 311, 320, 339, 342, 352, 352, 359, 360, 376, 398, 413, 457, 458, 463, 466, 527, 541, 552, 560, 563, 570, 571, 577, 652, 657, 659, 662, 830, 834, 907, 909, 967, 969, 1008, 1013, 1042, 1047, 1111, 1112, 1124, 1125, 1133, 1134, 1301, 1302], "ζ = 1/2": [43, 43, 44, 44, 72, 72, 100, 100, 129, 129, 141, 141, 160, 160, 163, 163, 174, 174, 186, 186, 213, 213, 216, 216, 228, 228, 234, 234, 239, 239, 264, 264, 304, 304, 329, 329, 352, 352, 352, 352, 367, 367, 407, 407, 457, 457, 465, 465, 532, 532, 555, 555, 571, 571, 571, 571, 656, 656, 660, 660, 832, 832, 908, 908, 968, 968, 1010, 1010, 1045, 1045, 1112, 1112, 1125, 1125, 1133, 1133, 1301, 1301]}}, "density_of_states": {"bin_width_cm-1": 100, "percent_of_modes": [5, 20, 18, 13, 6, 10, 5, 2, 1, 5, 5, 8, 2, 0]}, "mean_frequency_cm-1": 481, "mean_frequency_by_element_cm-1": {"Hf": 168, "P": 665, "O": 509}, "debye_temperature_of_the_mean_frequency_K": 922, "widest_gap_cm-1": 97, "branch_groups": [{"branches": 44, "range_cm-1": [0, 415], "kinetic_energy_percent": {"O": 65, "Hf": 27}}, {"branches": 4, "range_cm-1": [451, 477], "kinetic_energy_percent": {"O": 92}}, {"branches": 8, "range_cm-1": [520, 587], "kinetic_energy_percent": {"O": 68, "P": 31}}, {"branches": 4, "range_cm-1": [643, 686], "kinetic_energy_percent": {"O": 67, "P": 32}}, {"branches": 2, "range_cm-1": [783, 886], "kinetic_energy_percent": {"O": 92}}, {"branches": 8, "range_cm-1": [906, 1050], "kinetic_energy_percent": {"O": 77, "P": 23}}, {"branches": 8, "range_cm-1": [1109, 1302], "kinetic_energy_percent": {"O": 69, "P": 31}}], "zero_point_energy_meV_per_atom": 89.4, "vibrational_free_energy_meV_per_atom": {"50 K": 89, "100 K": 88, "200 K": 80, "298 K": 66, "600 K": -10, "1000 K": -162}, "vibrational_entropy_J_per_K_mol_atoms": {"50 K": 1.0, "100 K": 4.1, "200 K": 11.1, "298 K": 17.0, "600 K": 30.5, "1000 K": 42.1}, "isochoric_heat_capacity_J_per_K_mol_atoms": {"50 K": 2.4, "100 K": 7.1, "200 K": 13.1, "298 K": 16.6, "600 K": 21.6, "1000 K": 23.6}, "isochoric_specific_heat_at_298_K_J_per_g_K": 0.382, "mean_on_site_force_constant_N_per_m": {"Hf": 406, "P": 1036, "O": 354}, "rms_displacement_along_one_axis_at_298_K_Å": {"Hf": 0.056, "P": 0.058, "O": 0.091}, "rms_displacement_along_one_axis_at_0_K_Å": {"Hf": 0.027, "P": 0.037, "O": 0.058}, "rms_displacement_by_axis_at_298_K_Å": {"Hf": {"a": 0.059, "b": 0.052, "c": 0.057}, "P": {"a": 0.063, "b": 0.056, "c": 0.054}, "O": {"a": 0.097, "b": 0.09, "c": 0.086}}}, "ground_state": {"method": "r²SCAN", "program": "dft", "energy_above_hull_meV_per_atom": 5, "magnetic_order": "none"}, "notes_on_the_results": {"notes": ["The optical frequencies at Γ are without the shift of the longitudinal modes, which takes none above the highest.", "The zone's boundary is listed only where a wave doubles the cell. The softest mode there has 58% of its kinetic energy on Hf, 30% on O and 12% on P, and moves the atoms mostly along a. O moves furthest.", "The remaining notes are on the crystal's structure and ground state.", "The crystal lies 5 meV per atom above another structure of this formula, one from the Materials Project in space group C2/m."]}, "run_times": {"this_property": ["r²SCAN single point (26 atoms, 64 k-points): 30 s on 4 vCPUs (AMD EPYC).", "r²SCAN single point, 105 runs: from 16 s (26 atoms, 64 k-points) to 66 s (52 atoms, 32 k-points) on 16 vCPUs (AMD EPYC), summing to 60 min.", "r²SCAN DFPT permittivity and Born charges with their ground state (26 atoms, 30 k-points, further k-points of its own for the field's response): 25 s on 16 vCPUs (AMD EPYC).", "phonopy, phonon spectrum and thermal properties from given force constants (26 atoms): 6 s on 4 vCPUs (AMD EPYC).", "phonopy, phonon density of states from given force constants (26 atoms): 3 s on 4 vCPUs (AMD EPYC).", "phonopy, phonon dispersion from given force constants (26 atoms): 2 s on 4 vCPUs (AMD EPYC).", "Together these used 16 vCPU-hours."]}}